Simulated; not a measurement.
{"formula": "V6PtGa5", "space_group": "Immm", "property": "magnetic ground state among collinear orders", "method": {"name": "r²SCAN", "program": "dft", "known_error": "On metals of V to Ni other than oxides and halides in our tests, it told rightly whether a magnet has a net moment or is an antiferromagnet in 82 of 96, made strong magnets' net moments 14% too large on average, and gave moments to 13 of 22 that have no magnetic order. Its competing phases and elements may have used any of our builds. Put on one zero, their energies agreed within 0.13 meV per atom in nine of ten, but about one magnetic run in fifty ended in another state."}, "notes": ["The moments are spins alone, and a site's is that within a sphere whose radius is about 0.4 of its atom's shortest bond.", "A label such as V1 counts that element's sites, in the structure's order.", "The values with spin–orbit coupling rest on a further run, with no atom moved and the spins started along c. All the others leave it out.", "Plain r²SCAN's moments in the antiferromagnetic metals that we tested were about right where the measured ones are large, but 1 to 2 μB too high where those are about 2 μB or less. Plain r²SCAN also gives moments, small or large, to many metals that have no magnetic order.", "r²SCAN's large moments on V made several metals' volumes over 5% too large in our tests."], "caution": "Some of these results are doubtful; see the notes after them.", "values": {"magnetic_order": "antiferromagnetic", "kind_of_order_is_decided_in_this_method": true, "net_moment_μB_per_formula_unit": 0.0, "site_moments_μB": {"V1": [1.61, -1.61], "V2": [1.63, -1.63]}, "with_spin_orbit": {"sizes_of_spin_moments_μB": {"V": 1.61}}, "without_it_on_the_same_k_points": {"sizes_of_spin_moments_μB": {"V": 1.62}}, "list_of_orders": [{"order": "the ground state's order (spins opposed in all of the V2–V2 pairs at 2.65 Å, all of the V1–V2 pairs at 2.70 Å and all of the V1–V1 pairs at 3.81 Å)", "energy_meV_per_magnetic_atom": -167}, {"order": "spins opposed in none of the V2–V2 pairs at 2.65 Å, all of the V1–V2 pairs at 2.70 Å and all of the V1–V1 pairs at 3.81 Å (0.7 μB on V)", "energy_meV_per_magnetic_atom": -18.8}, {"order": "spins opposed in all of the V2–V2 pairs at 2.65 Å (0.5 μB on only 2/3 of the V)", "energy_meV_per_magnetic_atom": -3.3}, {"order": "parallel spins (0.2 to 0.4 μB on V)", "energy_meV_per_magnetic_atom": 0}]}, "structure": {"cell": {"a": 3.715, "b": 7.96, "c": 11.6}, "sites": [["V", "4g", 0, 0.2607, 0], ["V", "8l", 0, 0.2438, 0.3314], ["Pt", "2b", 0, 0.5, 0.5], ["Ga", "2c", 0.5, 0.5, 0], ["Ga", "4i", 0, 0, 0.1553], ["Ga", "4j", 0.5, 0, 0.3298]], "relaxed_in": "r²SCAN", "starting_structure": "a calculated one from the Alexandria database"}, "ground_state": {"method": "r²SCAN", "program": "dft", "energy_above_hull_meV_per_atom": 0}, "notes_on_the_results": {"notes": ["By their coarse meshes of k-points, the list's energies can be several meV off.", "Spins are opposed in all of the V2–V2 pairs at 2.65 Å and in all of the V1–V2 pairs at 2.70 Å. The spins form alternating (110) layers, 1.7 Å apart.", "This is the lowest state found from 32 collinear starts. The list's distances and energies, per V, are from rougher runs with fewer k-points, on one structure close to the final one. With the two compared states relaxed and with the full k-points, this state lies 138 meV per V below the state without moments."]}}